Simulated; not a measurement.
{"material": "Cu₃Au(111) on WSi₂(110) (molybdenum disilicide structure)", "family": "metal films on silicides and a germanide", "design": {"metal": "Cu3Au(111)", "substrate": "WSi2(110)"}, "interface": "Cu₃Au(111) on WSi₂(110) (molybdenum disilicide structure)", "metal_structure": "L1₂", "model": "A clean film on a clean face, at 0 K. It is strained to a common cell with at least six of its atoms to a layer, and never to a smaller one or a multiple of that, even where the two lattices match, so it usually meets the face at many different sites. The work of adhesion is the work to part them, or twice the metal's surface energy if that is less. The contact angle follows from it by the Young–Dupré equation.", "method": "r²SCAN+rVV10 with PAW at 450 eV, in the DFT code. The learned potential PET-MAD searched for the face's reconstruction and the film's placing, and DFT relaxed the lowest that it found, with the ceramic's lower half held and the film's outer layers rigid. There is no dipole correction. Each material's crystal and surface energy, and an insulator's band edges, were calculated once beforehand, and aren't among this design's timed runs.", "check_against_measurements": {"summary": "No measurement of wetting was found for these crystals, so the values are unchecked. On insulating oxides and halides, the same method's changes were 0.73 J/m² off, against 0.84 for predicting none.", "properties": {}}, "warnings": ["The film is perfectly ordered, and none of its elements is let gather at a face. Its contact angle is only formal."], "work_of_adhesion_J_per_m2": 3.06, "work_to_part_J_per_m2": 3.06, "work_to_part_before_sides_relax_J_per_m2": 3.16, "work_to_part_by_PET_MAD_J_per_m2": 2.71, "given_back_as_sides_relax_J_per_m2": {"film": 0.07, "ceramic": 0.03}, "contact_angle_degrees": 28, "metal_surface_energy_J_per_m2": 1.63, "ceramic_surface_energy_mean_of_both_faces_J_per_m2": 2.69, "first_layer_above_highest_ceramic_atom_angstrom": 2.13, "first_layer_to_nearest_ceramic_atom": {"Au–W": {"least_angstrom": 2.85, "mean_angstrom": 2.85, "film_atoms": 3, "film_atoms_near_the_least": 3, "near_means_within_angstrom": 0.35}, "Au–Si": {"least_angstrom": 2.67, "mean_angstrom": 2.7, "film_atoms": 3, "film_atoms_near_the_least": 3, "near_means_within_angstrom": 0.35}, "Cu–W": {"least_angstrom": 2.72, "mean_angstrom": 2.74, "film_atoms": 9, "film_atoms_near_the_least": 9, "near_means_within_angstrom": 0.35}, "Cu–Si": {"least_angstrom": 2.54, "mean_angstrom": 2.58, "film_atoms": 9, "film_atoms_near_the_least": 9, "near_means_within_angstrom": 0.35}}, "in_the_top_angstrom_of_a_cell_of_the_bare_face": "2 Si and 1 W", "area_angstrom2": 70.7, "film_principal_strains": [-0.0039, -0.011], "angle_as_laid_between_film_shortest_in_plane_bond_and_face_shortest_repeat_degrees": 29.8, "k_mesh": [3, 3, 1], "crystals": ["WSi₂ is indexed in I4/mmm, with a = 3.205 Å, c = 7.796 Å, as DFT relaxed it. It started from the Crystallography Open Database's entry 1532195, which PET-MAD relaxed first.", "Cu₃Au is indexed in Pm-3m, with a = 3.716 Å, as DFT relaxed it. It started from the Crystallography Open Database's entry 9013496, which PET-MAD relaxed first."], "structure_relaxed_by_PET_MAD": {"cell_angstrom": [[4.46, 7.838, 0.0], [-9.018, 0.0, 0.0], [0.0, 0.0, 26.592]], "elements": ["W", "W", "W", "W", "Si", "Si", "Si", "Si", "Si", "Si", "Si", "Si", "W", "W", "W", "W", "Si", "Si", "Si", "Si", "Si", "Si", "Si", "Si", "W", "W", "W", "W", "Si", "Si", "Si", "Si", "Si", "Si", "Si", "Si", "W", "W", "W", "W", "Si", "Si", "Si", "Si", "Si", "Si", "Si", "Si", "Cu", "Cu", "Cu", "Cu", "Cu", "Cu", "Cu", "Cu", "Cu", "Au", "Au", "Au", "Cu", "Cu", "Cu", "Cu", "Cu", "Cu", "Cu", "Cu", "Cu", "Au", "Au", "Au", "Cu", "Cu", "Cu", "Cu", "Cu", "Cu", "Cu", "Cu", "Cu", "Au", "Au", "Au", "Cu", "Cu", "Cu", "Cu", "Cu", "Cu", "Cu", "Cu", "Cu", "Au", "Au", "Au"], "positions_angstrom": [[-1.139, 1.958, 5.678], [1.091, 5.877, 5.678], [-5.648, 1.958, 5.678], [-3.418, 5.877, 5.678], [1.142, 3.285, 5.501], [3.372, 7.204, 5.501], [-3.366, 3.285, 5.501], [-1.136, 7.204, 5.501], [-3.421, 0.632, 5.5], [-1.191, 4.55, 5.5], [-7.93, 0.632, 5.5], [-5.7, 4.55, 5.5], [-4.509, 0.0, 7.82], [-2.279, 3.919, 7.82], [0.0, 0.0, 7.82], [2.23, 3.919, 7.82], [-2.253, 1.312, 7.82], [-0.023, 5.231, 7.82], [-6.762, 1.312, 7.82], [-4.531, 5.231, 7.82], [-0.026, 2.607, 7.82], [2.204, 6.526, 7.82], [-4.535, 2.607, 7.82], [-2.305, 6.526, 7.82], [-1.139, 1.958, 10.051], [1.088, 5.878, 10.06], [-5.646, 1.961, 10.06], [-3.418, 5.878, 10.06], [1.112, 3.267, 10.075], [3.341, 7.186, 10.07], [-3.398, 3.266, 10.078], [-1.166, 7.185, 10.068], [-3.39, 0.649, 10.077], [-1.158, 4.568, 10.08], [-7.898, 0.65, 10.072], [-5.669, 4.567, 10.069], [-0.06, 7.848, 12.254], [-2.277, 3.914, 12.25], [-4.564, 7.846, 12.25], [-6.792, 3.932, 12.252], [-2.256, 1.313, 12.36], [-0.035, 5.229, 12.395], [-6.771, 1.301, 12.36], [-4.556, 5.224, 12.351], [-0.027, 2.61, 12.362], [2.216, 6.528, 12.36], [-4.53, 2.617, 12.398], [-2.289, 6.544, 12.354], [-0.869, 11.826, 14.565], [-5.367, 9.238, 14.47], [-0.824, 6.608, 14.562], [-5.349, 6.562, 14.55], [3.637, 11.786, 14.571], [-0.845, 9.209, 14.487], [-7.582, 5.295, 14.48], [1.44, 10.508, 14.564], [-3.051, 7.898, 14.546], [-3.077, 5.302, 14.618], [-3.098, 10.51, 14.698], [1.426, 7.895, 14.7], [2.147, 11.836, 16.772], [-2.332, 9.192, 16.789], [-6.817, 6.584, 16.79], [-2.324, 6.601, 16.772], [-2.35, 11.832, 16.788], [2.182, 9.226, 16.786], [-4.572, 5.294, 16.774], [-4.617, 10.516, 16.791], [-0.088, 7.905, 16.791], [-0.054, 5.291, 16.738], [-0.093, 10.511, 16.739], [-4.588, 7.912, 16.731], [-3.829, 6.604, 18.947], [-3.861, 11.829, 18.947], [0.664, 9.216, 18.947], [0.648, 11.829, 18.947], [-3.845, 9.216, 18.947], [0.68, 6.604, 18.947], [-1.566, 5.298, 18.947], [-1.599, 10.522, 18.947], [-6.091, 7.91, 18.947], [-6.075, 5.298, 18.947], [2.91, 10.522, 18.947], [-1.582, 7.91, 18.947], [-0.856, 11.829, 21.092], [-5.348, 9.216, 21.092], [-0.823, 6.604, 21.092], [-5.332, 6.604, 21.092], [3.654, 11.829, 21.092], [-0.839, 9.216, 21.092], [-7.578, 5.298, 21.092], [1.407, 10.522, 21.092], [-3.086, 7.91, 21.092], [-3.069, 5.298, 21.092], [-3.102, 10.522, 21.092], [1.423, 7.91, 21.092]]}, "structure_relaxed_by_DFT": {"cell_angstrom": [[4.46, 7.838, 0.0], [-9.018, 0.0, 0.0], [0.0, 0.0, 26.592]], "elements": ["W", "W", "W", "W", "Si", "Si", "Si", "Si", "Si", "Si", "Si", "Si", "W", "W", "W", "W", "Si", "Si", "Si", "Si", "Si", "Si", "Si", "Si", "W", "W", "W", "W", "Si", "Si", "Si", "Si", "Si", "Si", "Si", "Si", "W", "W", "W", "W", "Si", "Si", "Si", "Si", "Si", "Si", "Si", "Si", "Cu", "Cu", "Cu", "Cu", "Cu", "Cu", "Cu", "Cu", "Cu", "Au", "Au", "Au", "Cu", "Cu", "Cu", "Cu", "Cu", "Cu", "Cu", "Cu", "Cu", "Au", "Au", "Au", "Cu", "Cu", "Cu", "Cu", "Cu", "Cu", "Cu", "Cu", "Cu", "Au", "Au", "Au", "Cu", "Cu", "Cu", "Cu", "Cu", "Cu", "Cu", "Cu", "Cu", "Au", "Au", "Au"], "positions_angstrom": [[-1.139, 1.958, 5.678], [1.091, 5.877, 5.678], [-5.648, 1.958, 5.678], [-3.418, 5.877, 5.678], [1.142, 3.285, 5.501], [3.372, 7.204, 5.501], [-3.366, 3.285, 5.501], [-1.136, 7.204, 5.501], [-3.421, 0.632, 5.5], [-1.191, 4.55, 5.5], [-7.93, 0.632, 5.5], [-5.7, 4.55, 5.5], [-4.509, 0.0, 7.82], [-2.279, 3.919, 7.82], [0.0, 0.0, 7.82], [2.23, 3.919, 7.82], [-2.253, 1.312, 7.82], [-0.023, 5.231, 7.82], [-6.762, 1.312, 7.82], [-4.531, 5.231, 7.82], [-0.026, 2.607, 7.82], [2.204, 6.526, 7.82], [-4.535, 2.607, 7.82], [-2.305, 6.526, 7.82], [-1.138, 1.958, 10.066], [1.09, 5.878, 10.078], [-5.647, 1.96, 10.079], [-3.416, 5.876, 10.078], [1.107, 3.267, 10.092], [3.337, 7.185, 10.091], [-3.401, 3.264, 10.096], [-1.172, 7.184, 10.092], [-3.386, 0.655, 10.092], [-1.154, 4.571, 10.096], [-7.894, 0.655, 10.091], [-5.662, 4.573, 10.092], [-0.068, 7.861, 12.257], [-2.277, 3.918, 12.251], [-4.567, 7.856, 12.245], [-6.797, 3.948, 12.256], [-2.256, 1.315, 12.415], [-0.034, 5.231, 12.435], [-6.772, 1.312, 12.421], [-4.551, 5.233, 12.42], [-0.025, 2.612, 12.414], [2.212, 6.535, 12.42], [-4.527, 2.618, 12.434], [-2.294, 6.544, 12.419], [-0.847, 11.796, 14.551], [-5.355, 9.215, 14.494], [-0.81, 6.574, 14.552], [-5.33, 6.52, 14.536], [3.664, 11.761, 14.547], [-0.824, 9.183, 14.506], [-7.569, 5.261, 14.506], [1.45, 10.473, 14.548], [-3.024, 7.861, 14.534], [-3.06, 5.268, 14.634], [-3.079, 10.469, 14.682], [1.447, 7.857, 14.68], [2.164, 11.795, 16.758], [-2.316, 9.154, 16.768], [-6.804, 6.545, 16.768], [-2.304, 6.566, 16.765], [-2.338, 11.789, 16.774], [2.192, 9.184, 16.771], [-4.56, 5.255, 16.765], [-4.6, 10.478, 16.771], [-0.065, 7.867, 16.773], [-0.043, 5.252, 16.725], [-0.077, 10.477, 16.725], [-4.573, 7.872, 16.706], [-3.816, 6.572, 18.912], [-3.848, 11.797, 18.912], [0.677, 9.185, 18.912], [0.661, 11.797, 18.912], [-3.832, 9.185, 18.912], [0.693, 6.572, 18.912], [-1.553, 5.266, 18.912], [-1.586, 10.491, 18.912], [-6.078, 7.878, 18.912], [-6.062, 5.266, 18.912], [2.923, 10.491, 18.912], [-1.569, 7.878, 18.912], [-0.842, 11.797, 21.057], [-5.335, 9.185, 21.057], [-0.81, 6.572, 21.057], [-5.319, 6.572, 21.057], [3.667, 11.797, 21.057], [-0.826, 9.185, 21.057], [-7.565, 5.266, 21.057], [1.42, 10.491, 21.057], [-3.072, 7.878, 21.057], [-3.056, 5.266, 21.057], [-3.088, 10.491, 21.057], [1.437, 7.878, 21.057]]}, "run_times": ["search of a film's placings with PET-MAD (96 atoms): 86 s on 16 vCPUs (AMD EPYC).", "r²SCAN+rVV10 relaxation of a slab, 5 runs (48 to 96 atoms): 44 to 311 s each on 16 vCPUs (AMD EPYC, Intel Xeon)."]}